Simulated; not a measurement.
{"formula": "Ti6Ni7Al16", "space_group": "Fm-3m", "property": "surface energy and work function", "of": {"face": "(1 1 0)", "terminations": ["2 Ti (out of Ti2Al2), with Ti2Ni3Al8 at 1.52 Å beneath it as cut", "2 Al (out of Ti2Al2), with 2 Al at 0.53 Å beneath it as cut"]}, "method": {"name": "r²SCAN on a slab", "program": "dft", "known_error": "In our r²SCAN tests, work functions were 0.2 eV too low on average and up to 0.7 (37 faces of 16 crystals), and five elements' mean surface energies within 21% of measurement; compounds' are untested."}, "notes": ["The slab has no spin, so any moment that Ni would take up at the face is left out.", "The surface stress is rough: in our test on one face of a metal, it went from 0.8 to 1.9 N/m with the mesh and the thickness.", "The cut shares one plane's atoms unevenly between the two sides, and a face that ends in a whole plane can have very different values.", "The cut breaks 20.5 Ti–Al (2.71 to 3.05 Å), 18.5 Al–Al (2.66 to 2.89 Å), 14.4 Ni–Al (2.40 to 2.58 Å) and 12.3 Ti–Ni (3.04 Å) bonds per nm², for the two new faces together.", "The slab's two sides differ, so its energy and stress are their means, and any pair of numbers is in the order of the terminations.", "The slab is bare and stoichiometric. A learned potential (PET-OMat) chose its cut and starting positions, from which r²SCAN relaxed it, with its middle held. A reconstruction may have been missed, and no other thickness was tried."], "structure": {"cell": {"a": 11.734}, "sites": [["Ti", "24e", 0.3173, 0, 0], ["Ni", "4a", 0, 0, 0], ["Ni", "24d", 0, 0.25, 0.25], ["Al", "32f", 0.119, 0.119, 0.119], ["Al", "32f", 0.3372, 0.3372, 0.3372]], "relaxed_in": "r²SCAN", "starting_structure": "a calculated one from the Materials Project", "slab": {"atoms": 87, "thickness_A": 12.4, "surface_cell": {"a": 8.3, "b": 11.73, "gamma": 90.0}}}, "values": {"mean_surface_energy_J_per_m2": 2.0, "work_function_eV": [4.01, 4.54], "mean_tensile_surface_stress_averaged_over_directions_N_per_m": 1.9, "outer_atoms_move_out_from_slab_middle_A": [{"Ti": -0.36}, {"Al": 0.09}]}, "ground_state": {"method": "r²SCAN", "program": "dft", "energy_above_hull_meV_per_atom": 0, "magnetic_order": "none"}, "notes_on_the_results": {"notes": ["Another cut of this face gives 1.93 J/m², as the mean of its two sides."]}, "run_times": {"this_property": ["The learned potential PET-OMat, first guess at the structure, which DFT may not use (29 atoms): 7 s on 4 vCPUs (AMD EPYC).", "The learned potential PET-OMat, screening and relaxations of candidate slabs, 4 runs: from 38 s (at most 112 atoms, 1 face) to 3.7 min (at most 200 atoms, 3 faces) on 16 vCPUs, summing to 6.7 min.", "r²SCAN relaxation in a fixed cell (58 atoms, 25 k-points, cell with vacuum, 5 steps): 3.5 min on 4 vCPUs (Intel Xeon Platinum 8488C).", "r²SCAN relaxation in a fixed cell (58 atoms, 25 k-points, cell with vacuum, 4 steps): 5 s on one H100 GPU.", "r²SCAN relaxation in a fixed cell, 3 runs (cell with vacuum): from 33 s (58 atoms, 25 k-points, 6 steps) to 2.5 min (87 atoms, 20 k-points, 5 steps) on 16 vCPUs (Intel Xeon), summing to 4.9 min.", "r²SCAN single point, 5 runs: from 94 s (58 atoms, 49 k-points, cell with vacuum) to 22 min (87 atoms, 35 k-points, cell with vacuum) on 4 vCPUs, summing to 33 min.", "r²SCAN single point, 3 runs: from 48 s (58 atoms, 49 k-points, cell with vacuum) to 1.7 min (87 atoms, 35 k-points, cell with vacuum) on 16 vCPUs, summing to 4.0 min.", "Together these used 6.6 vCPU-hours and 5 s of an H100.", "These runs were for 5 cuts of its faces together."]}}